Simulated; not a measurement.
{"formula": "Sb2SiTe4", "space_group": "R-3m", "property": "effective masses", "method": {"name": "r²SCAN+rVV10 without spin–orbit coupling or phonons, as the bare bands' conductivity masses, averaged over each edge's carriers at 300 K", "program": "The DFT code and BoltzTraP2 26.3.1", "known_error": "In our tests on two lead chalcogenides, of whose gaps spin–orbit coupling takes much, masses without it were about four times the measured ones or more."}, "notes": ["A carrier's mass is the harmonic mean over directions.", "The distance to the next band is the least at one k-point, among the states within 0.1 eV of the edge.", "Coordinates of k are in the reciprocal axes of the conventional cell.", "The remaining notes are on the crystal's structure and ground state.", "Without spin–orbit coupling, a narrow gap in r²SCAN+rVV10 of a compound of Sb, Te, Hg or Tl can be too wide as well as too narrow.", "With spin–orbit coupling a gap in r²SCAN+rVV10 is usually too narrow, so it needn't be nearer the real one than the gap without."], "caution": "Some of these results are doubtful; see the notes after them.", "structure": {"cell": {"a": 4.22, "c": 41.272}, "sites": [["Sb", "6c", 0, 0, 0.4215], ["Si", "3a", 0, 0, 0], ["Te", "6c", 0, 0, 0.13], ["Te", "6c", 0, 0, 0.2947]], "relaxed_in": "r²SCAN+rVV10", "starting_structure": "a calculated one from the Alexandria database"}, "values": {"electron_mass_mₑ": 0.15, "electron_masses_by_direction_mₑ": {"in the ab plane": 0.11, "along c": 0.45}, "electron_density_of_states_mass_mₑ": 1.0, "effective_density_of_conduction_states_at_300_K_per_cm3": 2.7e+19, "conduction_bottom_at": "near k = (0.07, 0.07, 1.5)", "distance_to_the_next_conduction_band_eV": 0.0, "hole_mass_mₑ": 0.078, "hole_masses_by_direction_mₑ": {"in the ab plane": 0.055, "along c": 0.47}, "hole_density_of_states_mass_mₑ": 0.095, "effective_density_of_valence_states_at_300_K_per_cm3": 7.3e+17, "valence_top_at": "zone-boundary point k = (0, 0, 1.5)", "distance_to_the_next_valence_band_eV": 0.76}, "ground_state": {"method": "r²SCAN+rVV10", "program": "dft", "energy_above_hull_meV_per_atom": 110, "magnetic_order": "none"}, "notes_on_the_results": {"notes": ["Spin–orbit coupling, which is left out, takes much of HSE06's gap, so the real masses may be far from these, and even several times lighter.", "The conduction band comes within 0.02 eV of its bottom at a point near k = (0, 0.06, 0.36) too.", "Spin–orbit coupling may invert these bands, which would make these masses false."]}, "run_times": {"this_property": ["r²SCAN+rVV10 single point with band energies, 2 runs (7 atoms, 121 k-points): 7 s (bands at 1 k-point) and 9 s (bands at 30 k-points) on 4 vCPUs (AMD EPYC).", "r²SCAN+rVV10 single point with band energies, 5 runs (7 atoms, 121 k-points): from 8 s (bands at 248 k-points) to 12 s (bands at 320 k-points) on 16 vCPUs (AMD EPYC), summing to 49 s.", "BoltzTraP2, band interpolation and Boltzmann transport (7 atoms, 5 bands, 701 irreducible k-points): 17 s on 4 vCPUs (Intel Xeon).", "Together these used 15 vCPU-minutes."]}}